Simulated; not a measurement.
{"series": "the step X–Y + H₂O → X–OH + H–Y (X and Y are the bond's own atoms), at the bonds of one interface in a stack of Al₂O₃ on Si(001), at interface 1, the upper (001) face of Si under Al₂O₃", "what_changes": "the bond", "about": "These values are gathered from the members' own records, and the series may have further members that aren't given here. A pair of members is compared in the methods that have both. The methods disagree on it if two put it in opposite orders, each by more than any stated margin, and it's otherwise too close to tell if one is within that margin. Signs are counted likewise. A percentage is null where the mean size is within the margin. Agreement between methods doesn't show that they're right.", "quantities": [{"quantity": "the barrier from the start, in eV", "methods_and_checks": ["Plane-wave PAW DFT, with waves that fade out about a cutoff of 510 eV and end at 561, the one k-point (¼, ¼, ¼) and 0.01 eV of Gaussian smearing. A learned potential proposed each route, and r²SCAN and HSE06 each relaxed its ends and its elastic band, unless a member's note says otherwise. The other hybrids are single points on HSE06's path, and the other functionals on r²SCAN's. Each member has its own lowest route, so the partner atoms can differ, as well as what the series changes. A route has a start and an end. Each is this route's own local minimum, with the reactants or the products side by side, and their lowest form can lie well under it. Against 10 measured activation energies of H₂'s reaction with dangling bonds and of the H's loss, with zero-point terms, HSE06 was 0.35 eV off on average (16% of their size). That missed our marks, but beat predicting no change between like cases. The others' mean misses were: HISS 0.36 eV (17%), r²SCAN 0.39 eV (18%). At the Si and Ge of a channel, its barriers counted from H₂ in the gas were on average 0.33 eV too low (21%), and its energies to free an H atom 0.48 eV too high (18%). Some of the measured barriers count from H₂ dissolved in the oxide, which could move that first error by 0.1 eV (6%) either way. Those are all in Si, SiGe, SiC or SiO₂, and no other material's, passivant's or step's energy was checked. On Al₂O₃ on Si(001): The disorder of so small a cell leaves a built-in field of about 0.7 V/nm in the film, in HSE06, which shifts its levels with depth."], "members": [{"member": "one of the stack's own Al–O bonds, at Al202–O112, 1.8 Å into the amorphous Al₂O₃ from interface 1, the upper (001) face of Si under Al₂O₃", "note": "In HSE06 and r²SCAN the program warned that an end may lie above its minimum, which would make the barrier from it too low. In HSE06 the path passes a well of at least 0.70 eV, so it is more than one step, and only one of its tops was climbed. In HSE06 the path dips at least 0.56 eV under its start on that side of the top, so the barrier from that dip is higher. In r²SCAN the path passes a well of at least 0.69 eV, so it is more than one step, and only one of its tops was climbed. In r²SCAN the path dips at least 0.39 eV under its start on that side of the top, so the barrier from that dip is higher.", "HSE06": 0.34, "HISS": 0.25, "r²SCAN": 0.44, "r²SCAN+rVV10": 0.52, "RPBE": 0.46}, {"member": "one of the stack's own Si–O bonds, at Si102–O107, 0.0 Å into the Si from interface 1, the upper (001) face of Si under Al₂O₃", "note": "In HSE06 and r²SCAN the step between the relaxed ends differs from its name, as Si101–O256 also forms.", "HSE06": 2.15, "HISS": 2.28, "r²SCAN": 2.14, "r²SCAN+rVV10": 2.13, "RPBE": 2.08}], "agreement": {"margin": 0.05, "all methods": {"on_each_member's_sign": {"agree": 2, "disagree": 0}, "on_each_pair's_order": {"agree": 1, "disagree": 0}}, "HISS against HSE06": {"on_each_member's_sign": {"agree": 2, "disagree": 0}, "on_each_pair's_order": {"agree": 1, "disagree": 0}, "mean_difference": 0.02, "mean_absolute_difference_as_percent_of_the_mean_size": 8.8, "mean_absolute_difference_in_changes_between_members_as_percent_of_their_mean_size": 12.2}, "r²SCAN against HSE06": {"on_each_member's_sign": {"agree": 2, "disagree": 0}, "on_each_pair's_order": {"agree": 1, "disagree": 0}, "mean_difference": 0.045, "mean_absolute_difference_as_percent_of_the_mean_size": 4.4, "mean_absolute_difference_in_changes_between_members_as_percent_of_their_mean_size": 6.1}, "r²SCAN+rVV10 against HSE06": {"on_each_member's_sign": {"agree": 2, "disagree": 0}, "on_each_pair's_order": {"agree": 1, "disagree": 0}, "mean_difference": 0.08, "mean_absolute_difference_as_percent_of_the_mean_size": 8.0, "mean_absolute_difference_in_changes_between_members_as_percent_of_their_mean_size": 11.0}, "RPBE against HSE06": {"on_each_member's_sign": {"agree": 2, "disagree": 0}, "on_each_pair's_order": {"agree": 1, "disagree": 0}, "mean_difference": 0.025, "mean_absolute_difference_as_percent_of_the_mean_size": 7.6, "mean_absolute_difference_in_changes_between_members_as_percent_of_their_mean_size": 10.5}}}, {"quantity": "the reverse barrier, in eV", "methods_and_checks": ["Plane-wave PAW DFT, with waves that fade out about a cutoff of 510 eV and end at 561, the one k-point (¼, ¼, ¼) and 0.01 eV of Gaussian smearing. A learned potential proposed each route, and r²SCAN and HSE06 each relaxed its ends and its elastic band, unless a member's note says otherwise. The other hybrids are single points on HSE06's path, and the other functionals on r²SCAN's. Each member has its own lowest route, so the partner atoms can differ, as well as what the series changes. A route has a start and an end. Each is this route's own local minimum, with the reactants or the products side by side, and their lowest form can lie well under it. Against 10 measured activation energies of H₂'s reaction with dangling bonds and of the H's loss, with zero-point terms, HSE06 was 0.35 eV off on average (16% of their size). That missed our marks, but beat predicting no change between like cases. The others' mean misses were: HISS 0.36 eV (17%), r²SCAN 0.39 eV (18%). At the Si and Ge of a channel, its barriers counted from H₂ in the gas were on average 0.33 eV too low (21%), and its energies to free an H atom 0.48 eV too high (18%). Some of the measured barriers count from H₂ dissolved in the oxide, which could move that first error by 0.1 eV (6%) either way. Those are all in Si, SiGe, SiC or SiO₂, and no other material's, passivant's or step's energy was checked. On Al₂O₃ on Si(001): The disorder of so small a cell leaves a built-in field of about 0.7 V/nm in the film, in HSE06, which shifts its levels with depth."], "members": [{"member": "one of the stack's own Al–O bonds, at Al202–O112, 1.8 Å into the amorphous Al₂O₃ from interface 1, the upper (001) face of Si under Al₂O₃", "note": "In HSE06 and r²SCAN the program warned that an end may lie above its minimum, which would make the barrier from it too low. In HSE06 the path passes a well of at least 0.70 eV, so it is more than one step, and only one of its tops was climbed. In HSE06 the path dips at least 0.56 eV under its start on that side of the top, so the barrier from that dip is higher. In r²SCAN the path passes a well of at least 0.69 eV, so it is more than one step, and only one of its tops was climbed. In r²SCAN the path dips at least 0.39 eV under its start on that side of the top, so the barrier from that dip is higher.", "HSE06": 0.82, "HISS": 0.82, "r²SCAN": 0.88, "r²SCAN+rVV10": 0.91, "RPBE": 0.81}, {"member": "one of the stack's own Si–O bonds, at Si102–O107, 0.0 Å into the Si from interface 1, the upper (001) face of Si under Al₂O₃", "note": "In HSE06 and r²SCAN the step between the relaxed ends differs from its name, as Si101–O256 also forms.", "HSE06": 0.94, "HISS": 1.01, "r²SCAN": 0.88, "r²SCAN+rVV10": 0.86, "RPBE": 0.76}], "agreement": {"margin": 0.05, "all methods": {"on_each_member's_sign": {"agree": 2, "disagree": 0}, "on_each_pair's_order": {"agree": 0, "disagree": 0, "too_close_to_tell": 1}}, "HISS against HSE06": {"on_each_member's_sign": {"agree": 2, "disagree": 0}, "on_each_pair's_order": {"agree": 1, "disagree": 0}, "mean_difference": 0.035, "mean_absolute_difference_as_percent_of_the_mean_size": 4.0, "mean_absolute_difference_in_changes_between_members_as_percent_of_their_mean_size": 58.3}, "r²SCAN against HSE06": {"on_each_member's_sign": {"agree": 2, "disagree": 0}, "on_each_pair's_order": {"agree": 0, "disagree": 0, "too_close_to_tell": 1}, "mean_difference": 0.0, "mean_absolute_difference_as_percent_of_the_mean_size": 6.8, "mean_absolute_difference_in_changes_between_members_as_percent_of_their_mean_size": 100.0}, "r²SCAN+rVV10 against HSE06": {"on_each_member's_sign": {"agree": 2, "disagree": 0}, "on_each_pair's_order": {"agree": 0, "disagree": 0, "too_close_to_tell": 1}, "mean_difference": 0.005, "mean_absolute_difference_as_percent_of_the_mean_size": 9.7, "mean_absolute_difference_in_changes_between_members_as_percent_of_their_mean_size": 141.7}, "RPBE against HSE06": {"on_each_member's_sign": {"agree": 2, "disagree": 0}, "on_each_pair's_order": {"agree": 0, "disagree": 0, "too_close_to_tell": 1}, "mean_difference": -0.095, "mean_absolute_difference_as_percent_of_the_mean_size": 10.8, "mean_absolute_difference_in_changes_between_members_as_percent_of_their_mean_size": 141.7}}}, {"quantity": "the reaction energy, in eV", "methods_and_checks": ["Plane-wave PAW DFT, with waves that fade out about a cutoff of 510 eV and end at 561, the one k-point (¼, ¼, ¼) and 0.01 eV of Gaussian smearing. A learned potential proposed each route, and r²SCAN and HSE06 each relaxed its ends and its elastic band, unless a member's note says otherwise. The other hybrids are single points on HSE06's path, and the other functionals on r²SCAN's. Each member has its own lowest route, so the partner atoms can differ, as well as what the series changes. A route has a start and an end. Each is this route's own local minimum, with the reactants or the products side by side, and their lowest form can lie well under it. Against 10 measured activation energies of H₂'s reaction with dangling bonds and of the H's loss, with zero-point terms, HSE06 was 0.35 eV off on average (16% of their size). That missed our marks, but beat predicting no change between like cases. The others' mean misses were: HISS 0.36 eV (17%), r²SCAN 0.39 eV (18%). At the Si and Ge of a channel, its barriers counted from H₂ in the gas were on average 0.33 eV too low (21%), and its energies to free an H atom 0.48 eV too high (18%). Some of the measured barriers count from H₂ dissolved in the oxide, which could move that first error by 0.1 eV (6%) either way. Those are all in Si, SiGe, SiC or SiO₂, and no other material's, passivant's or step's energy was checked. On Al₂O₃ on Si(001): The disorder of so small a cell leaves a built-in field of about 0.7 V/nm in the film, in HSE06, which shifts its levels with depth."], "members": [{"member": "one of the stack's own Al–O bonds, at Al202–O112, 1.8 Å into the amorphous Al₂O₃ from interface 1, the upper (001) face of Si under Al₂O₃", "note": "In HSE06 and r²SCAN the program warned that an end may lie above its minimum, which would make the barrier from it too low. In HSE06 the path passes a well of at least 0.70 eV, so it is more than one step, and only one of its tops was climbed. In HSE06 the path dips at least 0.56 eV under its start on that side of the top, so the barrier from that dip is higher. In r²SCAN the path passes a well of at least 0.69 eV, so it is more than one step, and only one of its tops was climbed. In r²SCAN the path dips at least 0.39 eV under its start on that side of the top, so the barrier from that dip is higher.", "HSE06": -0.48, "HISS": -0.57, "r²SCAN": -0.43, "r²SCAN+rVV10": -0.39, "RPBE": -0.35}, {"member": "one of the stack's own Si–O bonds, at Si102–O107, 0.0 Å into the Si from interface 1, the upper (001) face of Si under Al₂O₃", "note": "In HSE06 and r²SCAN the step between the relaxed ends differs from its name, as Si101–O256 also forms.", "HSE06": 1.21, "HISS": 1.27, "r²SCAN": 1.26, "r²SCAN+rVV10": 1.27, "RPBE": 1.32}], "agreement": {"margin": 0.05, "all methods": {"on_each_member's_sign": {"agree": 2, "disagree": 0}, "on_each_pair's_order": {"agree": 1, "disagree": 0}}, "HISS against HSE06": {"on_each_member's_sign": {"agree": 2, "disagree": 0}, "on_each_pair's_order": {"agree": 1, "disagree": 0}, "mean_difference": -0.015, "mean_absolute_difference_as_percent_of_the_mean_size": 8.9, "mean_absolute_difference_in_changes_between_members_as_percent_of_their_mean_size": 8.9}, "r²SCAN against HSE06": {"on_each_member's_sign": {"agree": 2, "disagree": 0}, "on_each_pair's_order": {"agree": 1, "disagree": 0}, "mean_difference": 0.05, "mean_absolute_difference_as_percent_of_the_mean_size": 5.9, "mean_absolute_difference_in_changes_between_members_as_percent_of_their_mean_size": 0.0}, "r²SCAN+rVV10 against HSE06": {"on_each_member's_sign": {"agree": 2, "disagree": 0}, "on_each_pair's_order": {"agree": 1, "disagree": 0}, "mean_difference": 0.075, "mean_absolute_difference_as_percent_of_the_mean_size": 8.9, "mean_absolute_difference_in_changes_between_members_as_percent_of_their_mean_size": 1.8}, "RPBE against HSE06": {"on_each_member's_sign": {"agree": 2, "disagree": 0}, "on_each_pair's_order": {"agree": 1, "disagree": 0}, "mean_difference": 0.12, "mean_absolute_difference_as_percent_of_the_mean_size": 14.2, "mean_absolute_difference_in_changes_between_members_as_percent_of_their_mean_size": 1.2}}}, {"quantity": "the top's height over the separated reactants, with the site neutral, any molecule in the gas and any carrier at the band edge of Si, in eV", "methods_and_checks": ["Plane-wave PAW DFT, with waves that fade out about a cutoff of 510 eV and end at 561, the one k-point (¼, ¼, ¼) and 0.01 eV of Gaussian smearing. A learned potential proposed each route, and r²SCAN and HSE06 each relaxed its ends and its elastic band, unless a member's note says otherwise. The other hybrids are single points on HSE06's path, and the other functionals on r²SCAN's. Each member has its own lowest route, so the partner atoms can differ, as well as what the series changes. A route has a start and an end. Each is this route's own local minimum, with the reactants or the products side by side, and their lowest form can lie well under it. Against 10 measured activation energies of H₂'s reaction with dangling bonds and of the H's loss, with zero-point terms, HSE06 was 0.35 eV off on average (16% of their size). That missed our marks, but beat predicting no change between like cases. The others' mean misses were: HISS 0.36 eV (17%), r²SCAN 0.39 eV (18%). At the Si and Ge of a channel, its barriers counted from H₂ in the gas were on average 0.33 eV too low (21%), and its energies to free an H atom 0.48 eV too high (18%). Some of the measured barriers count from H₂ dissolved in the oxide, which could move that first error by 0.1 eV (6%) either way. Those are all in Si, SiGe, SiC or SiO₂, and no other material's, passivant's or step's energy was checked. On Al₂O₃ on Si(001): The disorder of so small a cell leaves a built-in field of about 0.7 V/nm in the film, in HSE06, which shifts its levels with depth."], "members": [{"member": "one of the stack's own Al–O bonds, at Al202–O112, 1.8 Å into the amorphous Al₂O₃ from interface 1, the upper (001) face of Si under Al₂O₃", "note": "In HSE06 and r²SCAN the program warned that an end may lie above its minimum, which would make the barrier from it too low. In HSE06 the path passes a well of at least 0.70 eV, so it is more than one step, and only one of its tops was climbed. In HSE06 the path dips at least 0.56 eV under its start on that side of the top, so the barrier from that dip is higher. In r²SCAN the path passes a well of at least 0.69 eV, so it is more than one step, and only one of its tops was climbed. In r²SCAN the path dips at least 0.39 eV under its start on that side of the top, so the barrier from that dip is higher.", "HSE06": 0.54, "HISS": 0.38, "r²SCAN": 0.36, "r²SCAN+rVV10": 0.19, "RPBE": 1.23}, {"member": "one of the stack's own Si–O bonds, at Si102–O107, 0.0 Å into the Si from interface 1, the upper (001) face of Si under Al₂O₃", "note": "In HSE06 and r²SCAN the step between the relaxed ends differs from its name, as Si101–O256 also forms.", "HSE06": 2.12, "HISS": 2.15, "r²SCAN": 1.87, "r²SCAN+rVV10": 1.63, "RPBE": 2.59}], "agreement": {"margin": 0.05, "all methods": {"on_each_member's_sign": {"agree": 2, "disagree": 0}, "on_each_pair's_order": {"agree": 1, "disagree": 0}}, "HISS against HSE06": {"on_each_member's_sign": {"agree": 2, "disagree": 0}, "on_each_pair's_order": {"agree": 1, "disagree": 0}, "mean_difference": -0.065, "mean_absolute_difference_as_percent_of_the_mean_size": 7.1, "mean_absolute_difference_in_changes_between_members_as_percent_of_their_mean_size": 12.0}, "r²SCAN against HSE06": {"on_each_member's_sign": {"agree": 2, "disagree": 0}, "on_each_pair's_order": {"agree": 1, "disagree": 0}, "mean_difference": -0.215, "mean_absolute_difference_as_percent_of_the_mean_size": 16.2, "mean_absolute_difference_in_changes_between_members_as_percent_of_their_mean_size": 4.4}, "r²SCAN+rVV10 against HSE06": {"on_each_member's_sign": {"agree": 2, "disagree": 0}, "on_each_pair's_order": {"agree": 1, "disagree": 0}, "mean_difference": -0.42, "mean_absolute_difference_as_percent_of_the_mean_size": 31.6, "mean_absolute_difference_in_changes_between_members_as_percent_of_their_mean_size": 8.9}, "RPBE against HSE06": {"on_each_member's_sign": {"agree": 2, "disagree": 0}, "on_each_pair's_order": {"agree": 1, "disagree": 0}, "mean_difference": 0.58, "mean_absolute_difference_as_percent_of_the_mean_size": 43.6, "mean_absolute_difference_in_changes_between_members_as_percent_of_their_mean_size": 13.9}}}]}